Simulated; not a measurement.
{"formula": "Cr4Ru", "space_group": "I4/m", "property": "electric field gradients and quadrupole couplings", "method": {"name": "r²SCAN", "program": "dft", "known_error": "In our tests on 74 crystals, none a known magnet or with a U, 83 quadrupole couplings lay typically 10% from the measured ones, but small ones can be far off, and in four salts with nearly degenerate d orbitals Fe's Mössbauer splittings were mostly 1.6 to 3 times too large."}, "notes": ["The gradients are for atoms at rest. Vzz is the tensor's principal value of largest size. A coupling is the size of eQVzz/h, for the isotope's tabulated quadrupole moment Q (Stone, IAEA, INDC(NDS)-0833, 2021).", "The gradients are those of the magnetic state, whose order, uneven filling of the orbitals or slight distortion can give a site a gradient or an asymmetry that the structure's symmetry forbids. Where it makes a site's atoms differ, the largest is given. An NQR line leaves out the hyperfine field of that order, which would split it.", "The remaining notes are on the crystal's structure and ground state.", "r²SCAN puts the magnetic metals Cr, Fe and Co too low in energy beside many of their compounds, so one that has been made can seem unstable, most of all where that element is among its competing phases.", "r²SCAN can give a metal moments that are too large, or that the real one lacks, and can choose the wrong order."], "caution": "Some of these results are doubtful; see the notes after them.", "values": {"sites": {"Cr": {"Vzz_1e21_V_per_m2": -0.74, "asymmetry": 0.85, "Vzz_axis": "at right angles to c", "isotope": "53Cr", "quadrupole_coupling_size_MHz": 2.67, "highest_NQR_line_MHz": 1.49}, "Ru": {"Vzz_1e21_V_per_m2": 4.04, "asymmetry": 0.0, "isotope": "101Ru", "quadrupole_coupling_size_MHz": 44.9, "highest_NQR_line_MHz": 13.5}}}, "structure": {"cell": {"a": 6.645, "c": 2.944}, "sites": [["Cr", "8h", 0.1957, 0.3941, 0], ["Ru", "2a", 0, 0, 0]], "relaxed_in": "r²SCAN", "starting_structure": "a calculated one from the Alexandria database"}, "ground_state": {"method": "r²SCAN", "program": "dft", "energy_above_hull_meV_per_atom": 81, "magnetic_order": "antiferromagnetic"}, "notes_on_the_results": {"notes": ["By Löwdin's projections, Cr's d orbitals hold 5.06 electrons, and dxy + dx²−y² − (dxz + dyz)/2 − dz² is +0.02, with z along the axis of Vzz. These counts move charge from anions to cations, so they compare only between sites with like neighbours, and to about 0.03 electron. A positive imbalance makes Vzz more positive, but uneven p orbitals, which aren't counted, often outweigh it.", "At Ru, a coarser mesh of k-points may change the gradient by up to a quarter, or by 0.04 × 10²¹ V/m² where it is small.", "Where the asymmetry is near 1, Vzz's sign and axis say little."]}, "run_times": {"this_property": ["r²SCAN single point with electric field gradients, 2 runs (10 atoms, spin-polarised): 38 s (1,372 k-points) and 1.8 min (3,078 k-points) on 16 vCPUs (Intel Xeon).", "r²SCAN single point (10 atoms, 704 k-points, spin-polarised): 34 s on 16 vCPUs (Intel Xeon).", "Together these used 47 vCPU-minutes."]}}